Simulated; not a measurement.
{"formula": "C4H2ClN3O2", "space_group": "Pna2_1", "property": "spin–orbit splittings at the band edges", "method": {"name": "r²SCAN with spin–orbit coupling", "program": "dft", "known_error": "In our tests on 11 semiconductors with no atom heavier than tellurium, r²SCAN's split-off energies were typically 5% under the measured ones (in Carrier and Wei, arXiv:cond-mat/0403409), while its gaps are usually too narrow, and its spin splittings have had only one test against measurement (Sakano et al., arXiv:1205.3005)."}, "notes": ["The bands, and so the gap, were made self-consistent with spin–orbit coupling, with no atom moved.", "Coordinates of k are in the reciprocal axes of the conventional cell.", "The remaining notes are on the crystal's structure and ground state.", "In a crystal of molecules, the gap in r²SCAN+rVV10 was typically 35 to 45% narrower than by G₀W₀ in our tests."], "structure": {"cell": {"a": 7.798, "b": 13.115, "c": 5.459}, "sites": [["C", "4a", 0.0694, 0.1331, 0], ["C", "4a", 0.0839, 0.8262, 0.1653], ["C", "4a", 0.1964, 0.9331, 0.4815], ["C", "4a", 0.2173, 0.884, 0.2584], ["H", "4a", 0.0959, 0.7854, -0.0065], ["H", "4a", 0.2025, 0.4794, 0.0597], ["O", "4a", 0.0001, 0.4297, 0.7354], ["O", "4a", 0.1159, 0.3575, 0.4181], ["N", "4a", 0.0498, 0.9244, 0.605], ["N", "4a", 0.0623, 0.1827, 0.7884], ["N", "4a", 0.1217, 0.3913, 0.6276], ["Cl", "4a", 0.2412, 0.6453, 0.6604]], "relaxed_in": "r²SCAN+rVV10", "starting_structure": "a measured one from the Crystallography Open Database"}, "values": {"r²SCAN_gap_without_the_coupling_eV": 2.81, "r²SCAN_gap_with_the_coupling_eV": 2.81, "valence_top_at": "zone-boundary point k = (0, 0.5, 0.5)", "conduction_bottom_at": "zone-boundary point k = (0.5, 0.5, 0.5)", "valence_spin_splitting_meV": 0, "conduction_spin_splitting_meV": 0}, "ground_state": {"method": "r²SCAN+rVV10", "program": "dft", "energy_above_hull_meV_per_atom": 512, "magnetic_order": "none"}, "notes_on_the_results": {"notes": ["Without the coupling, neither edge is a threefold level that lies clear of the other bands, so no split-off energy is given.", "Spins at the valence edge: the band's two branches lie within 1 meV of each other. At the zone-boundary point k = (0, 0.5, 0.5) the level is fourfold, or nearly, so no one linear coefficient describes it.", "Spins at the conduction edge: the band's two branches lie within 1 meV of each other. At the zone-boundary point k = (0.5, 0.5, 0.5) the level is fourfold, or nearly, so no one linear coefficient describes it.", "The remaining notes are on the crystal's structure and ground state.", "Its volume ends 8% smaller than in the measured structure from which it began. The calculation leaves out thermal and zero-point expansion."]}, "run_times": {"this_property": ["r²SCAN single point (48 atoms, 24 k-points): 39 s on 4 vCPUs (Intel Xeon).", "r²SCAN single point (48 atoms, 105 k-points): 17 s on 16 vCPUs (AMD EPYC).", "r²SCAN single point with band energies, 5 runs (48 atoms, 24 k-points): from 12 s (bands at 16 k-points) to 27 s (bands at 24 k-points) on 16 vCPUs, summing to 92 s.", "r²SCAN+SOC single point with band energies (48 atoms, 24 k-points, with a search for the band edges over many further k-points): 91 s on 16 vCPUs (AMD EPYC).", "Together these used 56 vCPU-minutes."]}}